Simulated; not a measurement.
{"series": "The Ga–Pd system: Hall coefficients", "what_changes": "the structure, and the share of Pd where the formulas differ", "about": "These values are gathered from the members' own records, and the series may have further members that aren't given here. A pair of members is compared in the methods that have both. The methods disagree on it if two put it in opposite orders, each by more than any stated margin, and it's otherwise too close to tell if one is within that margin. Signs are counted likewise. A percentage is null where the mean size is within the margin. Agreement between methods doesn't show that they're right.", "quantities": [{"quantity": "the mean weak-field Hall coefficient at 295 K, for equal mean free paths, in 1e-10 m³/C", "methods_and_checks": ["Plane-wave PAW DFT, on perfect crystals at zero pressure, some of which may really be disordered, or stable only at another pressure or temperature. The main method is r²SCAN. Every method takes the main one's 0 K lattice. The transport is semiclassical, and the scattering isn't calculated: all states are assumed to have equal paths. The mean is a third of the Hall tensor's trace, and is negative for electrons. Our Hall coefficients missed their lab check, which was fixed beforehand for equal paths. In 15 nonmagnetic compounds at room temperature, two of them silicides and none an aluminide, the main method's differed from the measured ones by a median 59%, with one sign wrong, and 5 of 14 elements' signs were wrong too. For equal times the compounds' differed by 57%, with no sign wrong. With the phonons' own scattering they differed by 39%, with no sign wrong, in the 14 that gave a value. Most of the measurements are of films or were read off figures, and three doubtful ones were left out. Other studies of three of our worst misses, which we looked for only afterwards, differ from those used by up to tenfold and lie nearer to ours, so these figures may overstate our errors up to twofold."], "members": [{"member": "PdGa5 (I4/mcm)", "note": "In r²SCAN its bands' parts of the mean Hall coefficient for equal paths nearly cancel, so unequal scattering could change even its sign. In r²SCAN its ρλ differs 2.7-fold between directions, so a polycrystal's Hall coefficient can lie far from this mean.", "r²SCAN": 2.41, "PBEsol": 1.55, "LAK": 2.25, "HSE06": 2.32, "r²SCAN with spin–orbit coupling": 2.55}, {"member": "Pd3Ga7 (Im-3m)", "note": "In HSE06 the program warned of a possible lower state, with a gap or unpaired spins, though true metals can get that warning too. None was searched for. The mean Hall coefficient's sign depends on the scattering: r²SCAN's for equal paths is the opposite of that for equal times, and so may be wrong.", "r²SCAN": 2.3, "PBEsol": 2.13, "LAK": 2.52, "HSE06": 2.44, "r²SCAN with spin–orbit coupling": 2.33}, {"member": "PdGa (P2_13)", "r²SCAN": 6.02, "PBEsol": 6.29, "LAK": 5.78, "HSE06": 6.02, "r²SCAN with spin–orbit coupling": 6.07}, {"member": "Pd5Ga3 (Pbam)", "note": "In HSE06 the program warned of a possible lower state, with a gap or unpaired spins, though true metals can get that warning too. None was searched for. For a field along at least one axis, the Hall coefficient's sign depends on the scattering.", "r²SCAN": -3.47, "PBEsol": -3.58, "LAK": -3.29, "HSE06": -3.21, "r²SCAN with spin–orbit coupling": -3.46}, {"member": "Pd2Ga (Pnma)", "note": "In r²SCAN its bands' parts of the mean Hall coefficient for equal paths nearly cancel, so unequal scattering could change even its sign.", "r²SCAN": 0.707, "PBEsol": 0.702, "LAK": 0.616, "HSE06": 0.571, "r²SCAN with spin–orbit coupling": 0.85}, {"member": "Pd7Ga3 (C2/m)", "note": "In r²SCAN its bands' parts of the mean Hall coefficient for equal paths nearly cancel, so unequal scattering could change even its sign. In r²SCAN its ρλ differs 2.1-fold between directions, so a polycrystal's Hall coefficient can lie far from this mean.", "r²SCAN": 0.48, "PBEsol": 0.624, "LAK": 0.407, "HSE06": 0.359, "r²SCAN with spin–orbit coupling": 0.353}, {"member": "Pd13Ga5 (C2/m)", "r²SCAN": -2.14, "PBEsol": -2.52, "LAK": -1.57, "HSE06": -2.28, "r²SCAN with spin–orbit coupling": -2.28}], "agreement": {"margin": 0.05, "all methods": {"on_each_member's_sign": {"agree": 7, "disagree": 0}, "on_each_pair's_order": {"agree": 20, "disagree": 1}}, "PBEsol against r²SCAN": {"on_each_member's_sign": {"agree": 7, "disagree": 0}, "on_each_pair's_order": {"agree": 20, "disagree": 1}, "mean_difference": -0.159, "mean_absolute_difference_as_percent_of_the_mean_size": 11.1, "mean_absolute_difference_in_changes_between_members_as_percent_of_their_mean_size": 11.7}, "LAK against r²SCAN": {"on_each_member's_sign": {"agree": 7, "disagree": 0}, "on_each_pair's_order": {"agree": 20, "disagree": 1}, "mean_difference": 0.058, "mean_absolute_difference_as_percent_of_the_mean_size": 8.8, "mean_absolute_difference_in_changes_between_members_as_percent_of_their_mean_size": 8.8}, "HSE06 against r²SCAN": {"on_each_member's_sign": {"agree": 7, "disagree": 0}, "on_each_pair's_order": {"agree": 20, "disagree": 1}, "mean_difference": -0.0124, "mean_absolute_difference_as_percent_of_the_mean_size": 5.1, "mean_absolute_difference_in_changes_between_members_as_percent_of_their_mean_size": 4.8}, "r²SCAN with spin–orbit coupling against r²SCAN": {"on_each_member's_sign": {"agree": 7, "disagree": 0}, "on_each_pair's_order": {"agree": 21, "disagree": 0}, "mean_difference": 0.0151, "mean_absolute_difference_as_percent_of_the_mean_size": 3.7, "mean_absolute_difference_in_changes_between_members_as_percent_of_their_mean_size": 3.6}}}, {"quantity": "the mean weak-field Hall coefficient at 295 K, for equal relaxation times, in 1e-10 m³/C", "methods_and_checks": ["Plane-wave PAW DFT, on perfect crystals at zero pressure, some of which may really be disordered, or stable only at another pressure or temperature. The main method is r²SCAN. Every method takes the main one's 0 K lattice. The transport is semiclassical, and the scattering isn't calculated: all states are assumed to have equal times. The mean is a third of the Hall tensor's trace, and is negative for electrons. Our Hall coefficients missed their lab check, which was fixed beforehand for equal paths. In 15 nonmagnetic compounds at room temperature, two of them silicides and none an aluminide, the main method's differed from the measured ones by a median 59%, with one sign wrong, and 5 of 14 elements' signs were wrong too. For equal times the compounds' differed by 57%, with no sign wrong. With the phonons' own scattering they differed by 39%, with no sign wrong, in the 14 that gave a value. Most of the measurements are of films or were read off figures, and three doubtful ones were left out. Other studies of three of our worst misses, which we looked for only afterwards, differ from those used by up to tenfold and lie nearer to ours, so these figures may overstate our errors up to twofold."], "members": [{"member": "PdGa5 (I4/mcm)", "note": "In r²SCAN its bands' parts of the mean Hall coefficient for equal paths nearly cancel, so unequal scattering could change even its sign. In r²SCAN its ρλ differs 2.7-fold between directions, so a polycrystal's Hall coefficient can lie far from this mean.", "r²SCAN": 4.75, "PBEsol": 3.75, "LAK": 5.67, "HSE06": 4.63, "r²SCAN with spin–orbit coupling": 4.86}, {"member": "Pd3Ga7 (Im-3m)", "note": "In HSE06 the program warned of a possible lower state, with a gap or unpaired spins, though true metals can get that warning too. None was searched for. The mean Hall coefficient's sign depends on the scattering: r²SCAN's for equal paths is the opposite of that for equal times, and so may be wrong.", "r²SCAN": -0.71, "PBEsol": -0.407, "LAK": -0.925, "HSE06": -0.752, "r²SCAN with spin–orbit coupling": -0.637}, {"member": "PdGa (P2_13)", "r²SCAN": 3.41, "PBEsol": 4.03, "LAK": 2.86, "HSE06": 2.9, "r²SCAN with spin–orbit coupling": 3.45}, {"member": "Pd5Ga3 (Pbam)", "note": "In HSE06 the program warned of a possible lower state, with a gap or unpaired spins, though true metals can get that warning too. None was searched for. For a field along at least one axis, the Hall coefficient's sign depends on the scattering.", "r²SCAN": -0.079, "PBEsol": -0.084, "LAK": -0.16, "HSE06": -0.14, "r²SCAN with spin–orbit coupling": -0.018}, {"member": "Pd2Ga (Pnma)", "note": "In r²SCAN its bands' parts of the mean Hall coefficient for equal paths nearly cancel, so unequal scattering could change even its sign.", "r²SCAN": 1.6, "PBEsol": 1.75, "LAK": 1.4, "HSE06": 1.47, "r²SCAN with spin–orbit coupling": 1.78}, {"member": "Pd7Ga3 (C2/m)", "note": "In r²SCAN its bands' parts of the mean Hall coefficient for equal paths nearly cancel, so unequal scattering could change even its sign. In r²SCAN its ρλ differs 2.1-fold between directions, so a polycrystal's Hall coefficient can lie far from this mean.", "r²SCAN": 0.878, "PBEsol": 1.03, "LAK": 0.384, "HSE06": 0.837, "r²SCAN with spin–orbit coupling": 0.935}, {"member": "Pd13Ga5 (C2/m)", "r²SCAN": -1.87, "PBEsol": -2.32, "LAK": -1.35, "HSE06": -1.61, "r²SCAN with spin–orbit coupling": -1.86}], "agreement": {"margin": 0.05, "all methods": {"on_each_member's_sign": {"agree": 6, "disagree": 0, "too_close_to_tell": 1}, "on_each_pair's_order": {"agree": 20, "disagree": 1}}, "PBEsol against r²SCAN": {"on_each_member's_sign": {"agree": 7, "disagree": 0}, "on_each_pair's_order": {"agree": 20, "disagree": 1}, "mean_difference": -0.0329, "mean_absolute_difference_as_percent_of_the_mean_size": 20.2, "mean_absolute_difference_in_changes_between_members_as_percent_of_their_mean_size": 21.9}, "LAK against r²SCAN": {"on_each_member's_sign": {"agree": 7, "disagree": 0}, "on_each_pair's_order": {"agree": 21, "disagree": 0}, "mean_difference": -0.0143, "mean_absolute_difference_as_percent_of_the_mean_size": 22.4, "mean_absolute_difference_in_changes_between_members_as_percent_of_their_mean_size": 22.1}, "HSE06 against r²SCAN": {"on_each_member's_sign": {"agree": 7, "disagree": 0}, "on_each_pair's_order": {"agree": 21, "disagree": 0}, "mean_difference": -0.092, "mean_absolute_difference_as_percent_of_the_mean_size": 8.8, "mean_absolute_difference_in_changes_between_members_as_percent_of_their_mean_size": 8.6}, "r²SCAN with spin–orbit coupling against r²SCAN": {"on_each_member's_sign": {"agree": 6, "disagree": 0, "too_close_to_tell": 1}, "on_each_pair's_order": {"agree": 21, "disagree": 0}, "mean_difference": 0.0759, "mean_absolute_difference_as_percent_of_the_mean_size": 4.0, "mean_absolute_difference_in_changes_between_members_as_percent_of_their_mean_size": 2.2}}}, {"quantity": "the transverse magnetoresistance at 295 K, in 10 T and for a path of 10 nm, in %", "methods_and_checks": ["Plane-wave PAW DFT, on perfect crystals at zero pressure, some of which may really be disordered, or stable only at another pressure or temperature. The main method is r²SCAN. Every method takes the main one's 0 K lattice. The transport is semiclassical, and the scattering isn't calculated: all states are assumed to have equal paths. It's a mean over three axes at right angles, and has no lab check."], "members": [{"member": "PdGa5 (I4/mcm)", "r²SCAN": 4.2, "PBEsol": 3.8, "LAK": 4.5, "HSE06": 4.4, "r²SCAN with spin–orbit coupling": 4.0}, {"member": "Pd3Ga7 (Im-3m)", "note": "In HSE06 the program warned of a possible lower state, with a gap or unpaired spins, though true metals can get that warning too. None was searched for.", "r²SCAN": 3.4, "PBEsol": 3.4, "LAK": 3.6, "HSE06": 3.4, "r²SCAN with spin–orbit coupling": 3.4}, {"member": "PdGa (P2_13)", "r²SCAN": 1.7, "PBEsol": 1.7, "LAK": 1.7, "HSE06": 1.7, "r²SCAN with spin–orbit coupling": 2.4}, {"member": "Pd5Ga3 (Pbam)", "note": "In HSE06 the program warned of a possible lower state, with a gap or unpaired spins, though true metals can get that warning too. None was searched for.", "r²SCAN": 2.4, "PBEsol": 2.3, "LAK": 2.5, "HSE06": 2.2, "r²SCAN with spin–orbit coupling": 2.8}, {"member": "Pd2Ga (Pnma)", "r²SCAN": 1.9, "PBEsol": 1.9, "LAK": 2.0, "HSE06": 1.8, "r²SCAN with spin–orbit coupling": 2.6}, {"member": "Pd7Ga3 (C2/m)", "r²SCAN": 2.4, "PBEsol": 2.5, "LAK": 2.3, "HSE06": 2.2, "r²SCAN with spin–orbit coupling": 2.2}, {"member": "Pd13Ga5 (C2/m)", "r²SCAN": 4.0, "PBEsol": 3.7, "LAK": 4.3, "HSE06": 4.0, "r²SCAN with spin–orbit coupling": 3.7}], "agreement": {"margin": 0.01, "all methods": {"on_each_member's_sign": {"agree": 7, "disagree": 0}, "on_each_pair's_order": {"agree": 18, "disagree": 3}}, "PBEsol against r²SCAN": {"on_each_member's_sign": {"agree": 7, "disagree": 0}, "on_each_pair's_order": {"agree": 20, "disagree": 0, "too_close_to_tell": 1}, "mean_difference": -0.1, "mean_absolute_difference_as_percent_of_the_mean_size": 4.5, "mean_absolute_difference_in_changes_between_members_as_percent_of_their_mean_size": 17.3}, "LAK against r²SCAN": {"on_each_member's_sign": {"agree": 7, "disagree": 0}, "on_each_pair's_order": {"agree": 20, "disagree": 0, "too_close_to_tell": 1}, "mean_difference": 0.129, "mean_absolute_difference_as_percent_of_the_mean_size": 5.5, "mean_absolute_difference_in_changes_between_members_as_percent_of_their_mean_size": 15.0}, "HSE06 against r²SCAN": {"on_each_member's_sign": {"agree": 7, "disagree": 0}, "on_each_pair's_order": {"agree": 20, "disagree": 0, "too_close_to_tell": 1}, "mean_difference": -0.0429, "mean_absolute_difference_as_percent_of_the_mean_size": 3.5, "mean_absolute_difference_in_changes_between_members_as_percent_of_their_mean_size": 13.4}, "r²SCAN with spin–orbit coupling against r²SCAN": {"on_each_member's_sign": {"agree": 7, "disagree": 0}, "on_each_pair's_order": {"agree": 18, "disagree": 2, "too_close_to_tell": 1}, "mean_difference": 0.157, "mean_absolute_difference_as_percent_of_the_mean_size": 12.5, "mean_absolute_difference_in_changes_between_members_as_percent_of_their_mean_size": 42.5}}}]}